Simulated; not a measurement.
{"formula": "Na2ScNpS4", "space_group": "P2/m", "property": "band gap", "method": {"name": "HSE06, without phonons or spin–orbit coupling", "program": "dft", "known_error": "We have no test on such magnets, and in our tests on four magnetic dioxides of actinides HSE06 missed the measured gap by 0.3 eV on average."}, "notes": ["The least direct gap is taken within one spin.", "HSE06 with spin–orbit coupling isn't set up here for magnets.", "Spin–orbit coupling, which is left out, splits a partly filled f shell, and may change this gap markedly.", "Coordinates of k are in the reciprocal axes of the conventional cell.", "The remaining notes are on the crystal's structure and ground state.", "A partly filled 5f shell has several states in r²SCAN, and a calculation can end in one that is up to 0.1 eV per atom above the lowest, with another gap and another ranking of the magnetic orders.", "The ground state's moments on neptunium are the spins alone, without the orbital moments that spin–orbit coupling brings. The real moments on neptunium, and their order, may be quite different, or they may vanish.", "r²SCAN puts the filled 5f levels of neptunium too high and the empty ones too low, so the real gap may be much wider than r²SCAN's.", "The ground state's two gaps alone don't show whether spin–orbit coupling has inverted the bands.", "r²SCAN can choose the wrong magnetic order, or give one to a crystal that really has none."], "caution": "Some of these results are doubtful; see the notes after them.", "structure": {"cell": {"a": 6.813, "b": 3.928, "c": 6.988, "beta": 108.93}, "sites": [["Na", "1a", 0, 0, 0], ["Na", "1e", 0.5, 0.5, 0], ["Sc", "1f", 0, 0.5, 0.5], ["Np", "1g", 0.5, 0, 0.5], ["S", "2m", 0.2254, 0, 0.7212], ["S", "2n", 0.2392, 0.5, 0.2711]], "relaxed_in": "r²SCAN", "starting_structure": "a calculated one from the Alexandria database"}, "values": {"band_gap_eV": 1.03, "gap_type": "indirect, but nearly direct", "valence_top_at": "zone-boundary point k = (0, 0, 0.5)", "conduction_bottom_at": "zone-boundary point k = (0.5, 0.5, −0.5)", "least_direct_gap_eV": 1.06, "least_direct_gap_at": "Γ", "band_gap_with_spin_orbit_eV": null}, "ground_state": {"method": "r²SCAN", "program": "dft", "energy_above_hull_meV_per_atom": 25, "band_gap_eV": 0.21, "band_gap_with_spin_orbit_eV": 0.06, "magnetic_order": "ferromagnetic", "kind_of_order_is_decided_in_this_method": false}, "notes_on_the_results": {"notes": ["Both edges belong to the majority spin.", "HSE06's state is the lower of two that were found with the d or f orbitals filled differently, by 11 meV per atom.", "The remaining notes are on the crystal's structure and ground state.", "The magnetic order is undecided, since the states that were compared may fill their orbitals differently.", "A run with spin–orbit coupling can settle in several states, so it was started both afresh and from the saved density of a run without the coupling. The start from the density gives the values with the coupling, since it ended 146 meV per Np atom below the fresh start, which had no gap, or one under 0.05 eV. These starts can't rule out a still lower state. Each run that read the density was on the DFT code, and its time includes a repeat of the run that saved it."]}, "run_times": {"this_property": ["HSE06 single point with band energies, 2 runs (8 atoms, 48 k-points, bands at 5 k-points, spin-polarised): 1.8 to 2.7 min each on 16 vCPUs.", "PBEsol+U single point, 3 runs (8 atoms, 18 k-points, spin-polarised): 10 to 49 s each on 4 vCPUs (Intel Xeon), summing to 79 s.", "PBEsol+U search for the lowest filling of the orbitals (8 atoms, 18 k-points, spin-polarised, light settings): 64 s on 4 vCPUs (Intel Xeon).", "Together these used 82 vCPU-minutes."]}}